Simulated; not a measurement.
{"material": "amorphous Hf₀.₇Ta₀.₃O₂.₁₅ on Si", "family": "amorphous insulators on silicon, germanium and other cubic channels", "design": {"channel": "Si", "host": "Hf", "guest": "Ta", "share": 0.3, "nitrogen": 0}, "what": "one cell of amorphous Hf₀.₇Ta₀.₃O₂.₁₅", "formula": "Hf23Ta10O71", "method": "Quenched from the melt with the learned potential PET-MAD, which also gave the vibrations, and relaxed with its cell in r²SCAN (our DFT code). The gap with vibrations is from one snapshot, so its difference from the gap at rest is noisy. A gap is at Γ. It passes over one filled level for every 20 anions, and up to as many empty ones that are spread over fewer than ten atoms. The optical permittivity is from r²SCAN in VASP.", "check_against_measurements": {"summary": "This method failed its check, against internal photoemission from one group on 12 channels and photoemission from seven groups on silicon. Between channels, a change in the insulator's conduction edge over the channel's valence edge was 0.68 eV off (root mean square), where 0.5 was allowed and predicting no change gives 0.70. A change of insulator was 0.69 eV off for electrons, against 0.64, and 0.87 for holes, against 0.92. Without silica, both were about twice as far off as predicting no change. Against internal photoemission, the conduction edges of insulators other than silica lay 0.5 eV too low on silicon, on average, and 0.5 eV too high on germanium. Barriers for holes were 0.7 eV too high on average, and Al₂O₃'s and HfO₂'s on silicon 0.9 to 2.3 eV too high. Nine of the alloy channels weren't compared, SiGe among them. The channel's gap, which the barrier for electrons subtracts, is unchecked, as are the density, the permittivity and the bonds.", "properties": {}}, "caveats": ["By our own rule, a cell is partly crystallised if its cations' strongest Bragg peak is over half a perfect crystal's. Glassy ones have 0.15 to 0.4 of it, and some lie between.", "The hybrid's gaps of these glasses can miss those of real films by about 2 eV either way. Silica's is 9.9 eV against a measured 8.9 (Afanas'ev and Stesmans, 2000)."], "quench_ps": 13.8, "partly_crystallised": false, "density_g_cm3": 8.613, "optical_permittivity_zz": 4.187, "gap_ev": {"r2scan": 4.216, "hse06": 5.328, "dielectric_dependent_pbe0": 5.992, "dielectric_dependent_pbe0_with_vibrations": 5.441}, "cations": {"Hf": {"anions_around": 6.304, "median_bond_angstrom": 2.097}, "Ta": {"anions_around": 6.6, "median_bond_angstrom": 2.014}}, "largest_force_left_ev_angstrom": 0.042, "structure_from_learned_potential": {"lattice_angstrom": [[11.096, 0.0, 0.0], [0.0, 11.096, 0.0], [0.0, 0.0, 11.096]], "sites_fractional": [["O", 0.2018, 0.9598, 0.5778], ["O", 0.3481, 0.131, 0.607], ["Hf", 0.4257, 0.2693, 0.7211], ["O", 0.5406, 0.763, 0.3651], ["Hf", 0.1987, 0.1349, 0.4907], ["O", 0.1764, 0.3081, 0.4495], ["O", 0.2279, 0.8993, 0.3226], ["O", 0.7781, 0.3192, 0.9931], ["O", 0.5794, 0.9359, 0.2017], ["O", 0.7678, 0.5134, 0.5618], ["O", 0.511, 0.6572, 0.7568], ["O", 0.214, 0.3383, 0.1423], ["Hf", 0.8413, 0.4692, 0.385], ["O", 0.9805, 0.3517, 0.0517], ["O", 0.2416, 0.7034, 0.9611], ["Hf", 0.393, 0.0542, 0.9957], ["Hf", 0.219, 0.7708, 0.1176], ["O", 0.6889, 0.35, 0.4383], ["Ta", 0.1027, 0.8439, 0.4698], ["O", 0.0178, 0.1587, 0.1548], ["Hf", 0.808, 0.7431, 0.9354], ["O", 0.5639, 0.2835, 0.856], ["Hf", 0.0218, 0.9456, 0.9249], ["Hf", 0.5535, 0.8309, 0.7927], ["O", 0.4104, 0.9116, 0.8725], ["Ta", 0.2733, 0.3397, 0.3134], ["O", 0.8626, 0.9022, 0.016], ["O", 0.648, 0.6338, 0.9617], ["O", 0.3151, 0.3949, 0.6623], ["O", 0.5848, 0.5399, 0.2791], ["O", 0.4357, 0.2315, 0.0445], ["O", 0.7715, 0.7601, 0.7549], ["O", 0.7805, 0.1186, 0.082], ["Hf", 0.8753, 0.6492, 0.6194], ["O", 0.0807, 0.4979, 0.9261], ["O", 0.6471, 0.9594, 0.6986], ["Ta", 0.3825, 0.5521, 0.6742], ["Hf", 0.708, 0.5705, 0.133], ["O", 0.9863, 0.8069, 0.6051], ["O", 0.0392, 0.1314, 0.8989], ["O", 0.5812, 0.0658, 0.0001], ["Hf", 0.3655, 0.3951, 0.0331], ["Hf", 0.812, 0.9153, 0.6324], ["O", 0.9488, 0.573, 0.7671], ["Hf", 0.5469, 0.0403, 0.5563], ["O", 0.8552, 0.5749, 0.0141], ["O", 0.7944, 0.6244, 0.3049], ["Hf", 0.5745, 0.3574, 0.3006], ["O", 0.421, 0.5893, 0.5169], ["O", 0.4253, 0.3141, 0.3909], ["O", 0.9019, 0.9991, 0.782], ["O", 0.7229, 0.7595, 0.1411], ["Ta", 0.9141, 0.4472, 0.8955], ["Hf", 0.1215, 0.6457, 0.8437], ["O", 0.1739, 0.9313, 0.8185], ["O", 0.9718, 0.3156, 0.8079], ["O", 0.2418, 0.6367, 0.7098], ["O", 0.9967, 0.7871, 0.3572], ["O", 0.1001, 0.9104, 0.0883], ["Ta", 0.8676, 0.2575, 0.1491], ["O", 0.7764, 0.41, 0.2103], ["O", 0.9973, 0.4443, 0.3054], ["O", 0.8056, 0.945, 0.2618], ["Ta", 0.3024, 0.9856, 0.7239], ["Hf", 0.4213, 0.5978, 0.3361], ["O", 0.6547, 0.8638, 0.9427], ["O", 0.4017, 0.4869, 0.8796], ["O", 0.1903, 0.7073, 0.4668], ["O", 0.2597, 0.156, 0.3067], ["O", 0.451, 0.0151, 0.4123], ["Hf", 0.585, 0.497, 0.8652], ["O", 0.7529, 0.4486, 0.7976], ["Hf", 0.8688, 0.0604, 0.3873], ["Hf", 0.0857, 0.5985, 0.3441], ["O", 0.438, 0.9056, 0.6494], ["Hf", 0.1582, 0.0363, 0.2134], ["O", 0.3538, 0.1239, 0.8245], ["Hf", 0.4256, 0.8915, 0.2912], ["O", 0.6185, 0.2307, 0.1893], ["O", 0.2222, 0.1167, 0.0513], ["O", 0.0584, 0.041, 0.3833], ["Ta", 0.1211, 0.2512, 0.0037], ["O", 0.5362, 0.4344, 0.6871], ["O", 0.5744, 0.4274, 0.0439], ["Ta", 0.6236, 0.2385, 0.0157], ["O", 0.3631, 0.7198, 0.2214], ["O", 0.9921, 0.7688, 0.887], ["O", 0.7085, 0.0016, 0.4763], ["O", 0.3402, 0.9436, 0.1309], ["O", 0.5658, 0.2113, 0.6151], ["O", 0.1088, 0.6549, 0.1786], ["O", 0.9674, 0.5754, 0.4862], ["Hf", 0.6952, 0.36, 0.6283], ["O", 0.0988, 0.1738, 0.6404], ["O", 0.9142, 0.0489, 0.564], ["Hf", 0.7208, 0.7913, 0.3355], ["O", 0.8555, 0.2209, 0.3203], ["O", 0.2421, 0.3164, 0.9132], ["O", 0.7736, 0.7753, 0.5116], ["Ta", 0.706, 0.9523, 0.0898], ["O", 0.4022, 0.4425, 0.2094], ["O", 0.8206, 0.2367, 0.6581], ["Ta", 0.9571, 0.1593, 0.7243], ["O", 0.2492, 0.5123, 0.3521]]}, "structure_after_r2scan": {"lattice_angstrom": [[11.037, -0.035, -0.085], [-0.035, 11.351, -0.002], [-0.085, -0.002, 10.851]], "sites_fractional": [["O", 0.1912, 0.9615, 0.5724], ["O", 0.3461, 0.124, 0.6064], ["Hf", 0.4159, 0.2659, 0.7202], ["O", 0.5698, 0.7711, 0.3319], ["Hf", 0.1916, 0.143, 0.4893], ["O", 0.1935, 0.3124, 0.4467], ["O", 0.1735, 0.8925, 0.317], ["O", 0.7836, 0.327, 0.9839], ["O", 0.5394, 0.9622, 0.138], ["O", 0.7661, 0.5088, 0.5641], ["O", 0.5136, 0.6526, 0.7583], ["O", 0.2234, 0.333, 0.1331], ["Hf", 0.8426, 0.4675, 0.3916], ["O", 0.9866, 0.3555, 0.06], ["O", 0.2228, 0.7056, 0.9923], ["Hf", 0.4022, 0.0455, 0.0112], ["Hf", 0.1919, 0.7776, 0.1514], ["O", 0.692, 0.346, 0.4339], ["Ta", 0.0862, 0.8585, 0.4753], ["O", 0.0212, 0.1613, 0.1379], ["Hf", 0.8064, 0.7422, 0.9459], ["O", 0.5453, 0.297, 0.8591], ["Hf", 0.023, 0.938, 0.9163], ["Hf", 0.5523, 0.8261, 0.7911], ["O", 0.4099, 0.9083, 0.8763], ["Ta", 0.2907, 0.3295, 0.3065], ["O", 0.8565, 0.9092, 0.0043], ["O", 0.6511, 0.6285, 0.9689], ["O", 0.3143, 0.397, 0.657], ["O", 0.5947, 0.5375, 0.2838], ["O", 0.4508, 0.22, 0.0621], ["O", 0.7644, 0.7587, 0.7613], ["O", 0.7941, 0.1246, 0.0499], ["Hf", 0.8637, 0.6484, 0.627], ["O", 0.0898, 0.4923, 0.9299], ["O", 0.6439, 0.9547, 0.6992], ["Ta", 0.3821, 0.5502, 0.6764], ["Hf", 0.7181, 0.5706, 0.1386], ["O", 0.974, 0.8078, 0.613], ["O", 0.0545, 0.1174, 0.8882], ["O", 0.5962, 0.0771, 0.9584], ["Hf", 0.3769, 0.3804, 0.0258], ["Hf", 0.8095, 0.9131, 0.63], ["O", 0.9505, 0.5685, 0.7716], ["Hf", 0.5457, 0.0384, 0.5583], ["O", 0.863, 0.5705, 0.0161], ["O", 0.8109, 0.6216, 0.3065], ["Hf", 0.5864, 0.3567, 0.281], ["O", 0.4221, 0.6006, 0.5167], ["O", 0.4454, 0.299, 0.3779], ["O", 0.8974, 0.9992, 0.782], ["O", 0.7455, 0.7533, 0.1387], ["Ta", 0.9165, 0.4466, 0.9002], ["Hf", 0.1233, 0.6435, 0.8564], ["O", 0.1745, 0.9162, 0.812], ["O", 0.9907, 0.3052, 0.8327], ["O", 0.2443, 0.6338, 0.7196], ["O", 0.9263, 0.8745, 0.383], ["O", 0.0838, 0.9145, 0.0895], ["Ta", 0.8692, 0.2571, 0.1462], ["O", 0.7823, 0.4112, 0.2126], ["O", 0.0016, 0.4266, 0.3274], ["O", 0.7621, 0.9649, 0.2422], ["Ta", 0.3062, 0.9818, 0.7295], ["Hf", 0.4304, 0.5971, 0.3343], ["O", 0.6469, 0.8561, 0.9451], ["O", 0.4013, 0.492, 0.8823], ["O", 0.1584, 0.7168, 0.4732], ["O", 0.2673, 0.1542, 0.3054], ["O", 0.4548, 0.0002, 0.4072], ["Hf", 0.5861, 0.4987, 0.8655], ["O", 0.7527, 0.4491, 0.7975], ["Hf", 0.8683, 0.0529, 0.3851], ["Hf", 0.1002, 0.5685, 0.3689], ["O", 0.4329, 0.9014, 0.6464], ["Hf", 0.1534, 0.0453, 0.2056], ["O", 0.3635, 0.1147, 0.8287], ["Hf", 0.447, 0.8888, 0.2738], ["O", 0.6558, 0.2272, 0.1803], ["O", 0.228, 0.118, 0.0433], ["O", 0.0573, 0.0715, 0.3797], ["Ta", 0.1202, 0.2526, 0.9866], ["O", 0.5347, 0.4343, 0.6828], ["O", 0.5799, 0.4203, 0.0495], ["Ta", 0.6335, 0.2379, 0.0039], ["O", 0.3502, 0.7284, 0.2466], ["O", 0.9886, 0.7626, 0.8932], ["O", 0.7092, 0.0018, 0.4802], ["O", 0.3149, 0.9415, 0.1435], ["O", 0.5633, 0.2079, 0.6198], ["O", 0.0811, 0.6644, 0.2236], ["O", 0.9653, 0.5814, 0.4933], ["Hf", 0.6906, 0.3569, 0.6267], ["O", 0.0967, 0.1845, 0.6395], ["O", 0.9137, 0.0536, 0.5677], ["Hf", 0.7552, 0.7905, 0.3317], ["O", 0.8614, 0.2112, 0.3133], ["O", 0.2551, 0.3052, 0.8993], ["O", 0.7581, 0.7653, 0.5205], ["Ta", 0.7079, 0.9717, 0.0697], ["O", 0.4104, 0.4398, 0.2059], ["O", 0.8213, 0.2436, 0.674], ["Ta", 0.9575, 0.1568, 0.7265], ["O", 0.268, 0.504, 0.3549]]}, "run_times": ["r²SCAN and HSE06 on the channel's crystal in our DFT code (8 atoms): 26 s on 16 vCPUs (Intel Xeon).", "melt, quench and vibrations of the glass with PET-MAD, 6 runs (104 atoms): 1,465 to 3,469 s each on 4 vCPUs (AMD EPYC, Intel Xeon).", "r²SCAN relaxation of the glass in our DFT code, 6 runs (104 atoms): 164 to 480 s each on 16 vCPUs (AMD EPYC).", "levels of the glass in our DFT code, once with HSE06 and twice with dielectric-dependent PBE0, 6 runs (104 atoms): 425 to 805 s each on 16 vCPUs (AMD EPYC, Intel Xeon).", "melt and quench of the insulator on the channel with PET-MAD, 10 runs (211 atoms): 622 to 1,787 s each on 16 vCPUs (AMD EPYC, Intel Xeon).", "r²SCAN relaxation of the stack in our DFT code, 10 runs (211 atoms): 132 to 311 s each on 16 vCPUs (AMD EPYC, Intel Xeon)."]}